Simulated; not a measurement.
{"formula": "GaP", "space_group": "F-43m", "property": "a dopant's or impurity's charge states, levels and formation energy", "of": {"defect": "interstitial N"}, "series": ["Guests between the atoms in GaP (F-43m)", "N between the atoms in different crystals"], "results": {"r²SCAN": {"method": {"name": "r²SCAN supercell at one k-point, searched from several starting structures in PBEsol, corrected for its size, and set against HSE06's band edges, with the energies of the states that are stable or nearly so from a larger supercell of 128 atoms", "program": "VASP 6.6.1 for the supercells and the alignment of the band edges, and our DFT code for the host's permittivities, gap in HSE06 and competing phases, with our own scripts for the search, the relaxations and the size correction", "known_error": "As it's run here, against 10 measured levels of interstitials (all in Si or Ge), this method was 0.08 eV off on average, or 7% of the gap (18% at worst), where guessing mid-gap is 27% off. Any that it didn't find in the gap (2) count as at its edge. That passed our mark. The tests of the method as it's run here weren't blind: the calculation, and our rules for which values count, were refined after results on those cases had been seen, though nothing was fitted to them. Formation energies were checked only for 8 interstitial 3d metals in Si, and were 0.43 eV (16%) from measured ones on average, and mostly too low.", "formation_energies": "They are VASP's, all raised by 0.13 eV, which is our DFT code's difference from it on single points at a charge of 0, each with its own elements. That is because VASP's PAW files here are lighter."}, "values": {"host_band_gap_in_HSE06_eV": 2.26, "stable_charges": [1, 0, -1], "transition_levels": [{"charges": "+1/0", "above_valence_band_eV": 0.33, "below_conduction_band_eV": 1.93}, {"charges": "0/-1", "above_valence_band_eV": 1.41, "below_conduction_band_eV": 0.85}], "formation_energy_with_fermi_level_at_valence_band_top_eV": {"+1": 3.2, "0": 3.52, "-1": 4.93}, "formation_energy_with_fermi_level_in_mid_gap_eV": 3.52, "growth_for_these_energies": {"favours_the_defect": "most", "chemical_potentials_from_elements_at_0_K_eV": {"N": -1.03}, "in_equilibrium_with": ["N₂ gas at 1000 K and 1 bar"]}, "unpaired_electrons": {"+1": 0, "0": 1, "-1": 0}}, "bader_charges": {"method": "Bader's partition of r²SCAN's density in our DFT code, on VASP's structures and spins, in units of e. They are usually much smaller than formal charges.", "by_the_cell's_charge": {"+1": {"guest": -2.03, "nearest_neighbours": [{"element": "Ga", "count": 1, "mean_charge": 1.05, "in_the_perfect_crystal": 0.92}, {"element": "P", "count": 2, "mean_charge": 0.22, "in_the_perfect_crystal": -0.92}]}, "0": {"guest": -1.87, "nearest_neighbours": [{"element": "Ga", "count": 2, "mean_charge": 1.14, "in_the_perfect_crystal": 0.92}, {"element": "P", "count": 1, "mean_charge": 0.49, "in_the_perfect_crystal": -0.92}]}, "−1": {"guest": -1.8, "nearest_neighbours": [{"element": "Ga", "count": 1, "mean_charge": 1.12, "in_the_perfect_crystal": 0.92}, {"element": "P", "count": 1, "mean_charge": 0.32, "in_the_perfect_crystal": -0.92}]}}}, "second_code": {"method": "Our DFT code repeated the stable states in r²SCAN as single points on VASP's structures and spins, with its own PAW files and its own energies of the elements. It then searched each for a lower electronic state, with the spin free and the atoms held. The structures, the band edges, any change in a larger supercell and any hydrogen-like estimate are taken from the first calculation, so those aren't checked.", "levels_above_valence_band": {"(+1/0)": {"VASP_eV": 0.33, "dft_eV": 0.33, "difference_as_percent_of_the_gap": 0.0}, "(0/−1)": {"VASP_eV": 1.41, "dft_eV": 1.39, "difference_as_percent_of_the_gap": -0.7}}, "formation_energy_from_the_elements_in_mid_gap": {"VASP_eV": 2.37, "dft_eV": 2.49, "difference_as_percent": 5.5}, "search_by_charge": {"+1": "It found no state more than 0.05 eV lower.", "0": "It found no state more than 0.05 eV lower.", "−1": "It found no state more than 0.05 eV lower."}}, "g0w0": {"method": "Our DFT code ran G₀W₀ from r²SCAN, without spin–orbit coupling, on the host's own cell, with a k-mesh of 4×4×4, and on the defect's closed shells, with the supercell's 54 sites and one k-point. A closed shell's quasiparticle gives the level with the atoms held, and our own code corrects that for the cell's size, taking its charge as a point. VASP's energy of the relaxation that follows is added where an electron leaves, and subtracted where one arrives. A level that takes several electrons at once is the mean of its steps. These levels weren't converged in the cell's size or checked against measurements, and a d or f level can depend strongly on the functional from which G₀W₀ starts.", "host's_gap_eV": 2.4, "levels": {"(+1/0)": {"r²SCAN's_level_as_percent_of_HSE06's_gap": 14, "G₀W₀'s_level_above_its_valence_band_eV": 0.52, "as_percent_of_its_gap": 22, "steps": [{"from_charge": 1, "to_charge": 0, "G₀W₀'s_level_with_the_atoms_held_eV": 1.76, "r²SCAN's_relaxation_energy_eV": 1.1, "change_in_a_larger_supercell_eV": -0.14}]}, "(0/−1)": {"r²SCAN's_level_as_percent_of_HSE06's_gap": 62, "G₀W₀'s_level_above_its_valence_band_eV": 1.56, "as_percent_of_its_gap": 65, "steps": [{"from_charge": -1, "to_charge": 0, "G₀W₀'s_level_with_the_atoms_held_eV": 0.95, "r²SCAN's_relaxation_energy_eV": 0.36, "further_fall_to_the_orientation_as_found_eV": 0.12, "note": "That relaxation is to the final state as relaxed again from its copy nearest the initial structure. The further fall is probably an artefact of this supercell and its k-point. It enters the level as a relaxation does, since the larger supercell's change counts from the orientation as found.", "change_in_a_larger_supercell_eV": 0.13}]}}}}, "HSE06": {"method": {"name": "HSE06 supercell at one k-point, with the atoms relaxed from where r²SCAN left them after a search in PBEsol, and corrected for its size, with r²SCAN's changes of energy in a larger supercell of 128 atoms", "program": "Our DFT code, after the semilocal runs in VASP 6.6.1, with our own scripts for the search, the relaxations and the size correction", "known_error": "As it's run here, against 9 measured levels of interstitials (all in Si or Ge), this method was 0.13 eV off on average, or 12% of the gap (28% at worst), where guessing mid-gap is 26% off. Any that it didn't find in the gap (2) count as at its edge. That missed our pass mark, since it lacked over a fifth of the levels. It gave no value for 1 more. The tests of the method as it's run here weren't blind: the calculation, and our rules for which values count, were refined after results on those cases had been seen, though nothing was fitted to them."}, "values": {"host_band_gap_eV": 2.26, "stable_charges": [1, 0, -1], "transition_levels": [{"charges": "+1/0", "above_valence_band_eV": 0.45, "below_conduction_band_eV": 1.81}, {"charges": "0/-1", "above_valence_band_eV": 1.44, "below_conduction_band_eV": 0.82}]}}, "DD-RSH-CAM": {"method": {"name": "DD-RSH-CAM supercell at one k-point, with the atoms relaxed from where r²SCAN left them after a search in PBEsol, and corrected for its size, with r²SCAN's changes of energy in a larger supercell of 128 atoms", "program": "Our DFT code, after the semilocal runs in VASP 6.6.1, with our own scripts for the search, the relaxations and the size correction", "known_error": "As it's run here, against 9 measured levels of interstitials (all in Si or Ge), this method was 0.23 eV off on average, or 20% of the gap (54% at worst), and mostly too high, where guessing mid-gap is 26% off. Any that it didn't find in the gap (2) count as at its edge. That missed our pass mark, since it lacked over a fifth of the levels. It gave no value for 1 more. The tests of the method as it's run here weren't blind: the calculation, and our rules for which values count, were refined after results on those cases had been seen, though nothing was fitted to them."}, "values": {"host_band_gap_eV": 2.31, "stable_charges": [1, 0, -1], "transition_levels": [{"charges": "+1/0", "above_valence_band_eV": 0.51, "below_conduction_band_eV": 1.8}, {"charges": "0/-1", "above_valence_band_eV": 1.54, "below_conduction_band_eV": 0.77}], "capture_of_a_carrier": {"charge_before": -1, "captures": "hole", "zero_phonon_line_eV": 1.54, "relaxation_energy_eV": 0.34, "mean_phonon_energy_meV": 31, "huang_rhys_factor": null, "classical_barrier_to_nonradiative_capture_eV": 1.05, "emission_peak_if_radiative_eV": 1.2, "emission_width_at_300_K_eV": 0.33}}}}, "formation_energy_from_the_elements_in_mid_gap": {"about": "The guest comes from its element at 0 K, and any atom that it replaces returns to its own, so no compound limits their chemical potentials. The Fermi level is in the middle of HSE06's gap, and each method has its own lowest charge there. The elements have r²SCAN's structures and magnetic orders in each method, but for weak moments and moves worth under 0.05 eV, and any change that r²SCAN found in a larger supercell is added in each. Unless it's noted otherwise, the r²SCAN and rev-vdW-DF2 values are VASP's, shifted by our DFT code's difference from it on single points in r²SCAN. The HSE06 value comes from the same code and supercells as its levels, with no dispersion forces. The rev-vdW-DF2 value comes from single points in VASP on r²SCAN's structures and spins, at each charge within 0.5 eV of the lowest in r²SCAN. HSE06's and rev-vdW-DF2's formation energies haven't been checked against measurements.", "r²SCAN": {"program": "VASP, shifted towards our DFT code", "charge": 0, "energy_eV": 2.49}, "HSE06": {"program": "our DFT code", "charge": 0, "energy_eV": 2.76, "by_charge_with_fermi_level_at_valence_band_top_eV": {"+1": 2.3, "0": 2.76, "−1": 4.2}}, "rev-vdW-DF2": {"program": "VASP, shifted towards our DFT code", "charge": 0, "energy_eV": 2.48}, "agreement": {"on_the_sign": "they agree", "spread_eV": 0.28, "spread_as_percent_of_the_mean_size": 11}}, "explaining_quantities": {"about": "These are for the first supercell, and the charges that came out stable, except those whose energy is only an estimate. Each functional relaxes from the last one's structure, and stops once it's predicted to gain under 8 meV more (16 in r²SCAN, after its first step), so distances may be a few hundredths of an Å off its own minimum, or still the last one's. One k-point can split bonds that should be equal, by as much as 6% for a soft centre in a narrow gap, and so a splitting of that size doesn't show a real distortion. A guest's move off its site may be false too. Orbitals are Kohn–Sham ones at the supercell's one k-point, which misses the band edges, and count from that functional's own valence-band top with no correction for the cell's charge, so they aren't transition levels. The nearest atoms needn't all be bonded.", "host_band_edges_on_r²SCAN's_structure_with_the_mean_potentials_aligned": {"r²SCAN": {"valence_band_top_eV": 0.0, "conduction_band_bottom_eV": 1.85}, "HSE06": {"valence_band_top_eV": -0.25, "conduction_band_bottom_eV": 2.01}}, "host_static_permittivity_in_r²SCAN_principal_values": [11.4, 11.4, 11.4], "r²SCAN": {"moments_and_shares": "within VASP's atomic spheres", "by_charge": {"+1": {"nearest_atoms_Å": {"P": [1.7, 1.7], "Ga": [1.89, 3.24]}, "largest_move_of_a_host_atom_Å": 0.85, "the_cell's_moment_μB": 0, "highest_filled_orbital": {"eV": -0.28, "percent_on_the_guest": 0}, "lowest_empty_orbital": {"eV": 1.39, "percent_on_the_guest": 7}}, "0": {"nearest_atoms_Å": {"P": [1.62, 3.19], "Ga": [1.9, 1.95]}, "largest_move_of_a_host_atom_Å": 0.61, "the_cell's_moment_μB": 1, "moment_on_the_guest_μB": 0.08, "highest_filled_orbital": {"eV": 0.22, "percent_on_the_guest": 12}, "lowest_empty_orbital": {"eV": 1.41, "percent_on_the_guest": 10}}, "-1": {"nearest_atoms_Å": {"P": [1.63, 2.7], "Ga": [1.82, 2.76]}, "largest_move_of_a_host_atom_Å": 0.4, "the_cell's_moment_μB": 0, "highest_filled_orbital": {"eV": 0.56, "percent_on_the_guest": 53}, "lowest_empty_orbital": {"eV": 2.35, "percent_on_the_guest": 0}}}}, "HSE06": {"moments_and_shares": "Hirshfeld's and Voronoi's, in our DFT code", "by_charge": {"+1": {"nearest_atoms_Å": {"P": [1.7, 1.7], "Ga": [1.88, 3.25]}, "largest_move_of_a_host_atom_Å": 0.85, "the_cell's_moment_μB": 0, "highest_filled_orbital": {"eV": -0.35, "percent_on_the_guest": 0}, "lowest_empty_orbital": {"eV": 1.87, "percent_on_the_guest": 6}}, "0": {"nearest_atoms_Å": {"P": [1.62, 3.21], "Ga": [1.9, 1.94]}, "largest_move_of_a_host_atom_Å": 0.61, "the_cell's_moment_μB": 1, "moment_on_the_guest_μB": 0.1, "highest_filled_orbital": {"eV": 0.17, "percent_on_the_guest": 9}, "lowest_empty_orbital": {"eV": 1.86, "percent_on_the_guest": 8}}, "-1": {"nearest_atoms_Å": {"P": [1.62, 2.71], "Ga": [1.81, 2.75]}, "largest_move_of_a_host_atom_Å": 0.39, "the_cell's_moment_μB": 0, "highest_filled_orbital": {"eV": 0.45, "percent_on_the_guest": 44}, "lowest_empty_orbital": {"eV": 2.78, "percent_on_the_guest": 0}}}}, "DD-RSH-CAM": {"moments_and_shares": "Hirshfeld's and Voronoi's, in our DFT code", "by_charge": {"+1": {"nearest_atoms_Å": {"P": [1.69, 1.69], "Ga": [1.87, 3.25]}, "largest_move_of_a_host_atom_Å": 0.85, "the_cell's_moment_μB": 0, "highest_filled_orbital": {"eV": -0.34, "percent_on_the_guest": 0}, "lowest_empty_orbital": {"eV": 1.93, "percent_on_the_guest": 5}}, "0": {"nearest_atoms_Å": {"P": [1.61, 3.23], "Ga": [1.9, 1.93]}, "largest_move_of_a_host_atom_Å": 0.61, "the_cell's_moment_μB": 1, "moment_on_the_guest_μB": 0.1, "highest_filled_orbital": {"eV": 0.22, "percent_on_the_guest": 8}, "lowest_empty_orbital": {"eV": 1.98, "percent_on_the_guest": 7}}, "-1": {"nearest_atoms_Å": {"P": [1.62, 2.71], "Ga": [1.81, 2.75]}, "largest_move_of_a_host_atom_Å": 0.39, "the_cell's_moment_μB": 0, "highest_filled_orbital": {"eV": 0.42, "percent_on_the_guest": 42}, "lowest_empty_orbital": {"eV": 2.85, "percent_on_the_guest": 0}}}}}, "structure": {"host": {"relaxed_in": "r²SCAN", "relaxed_by": "our DFT code", "cell": {"a": 5.452}, "sites": [["Ga", "4a", 0, 0, 0], ["P", "4c", 0.25, 0.25, 0.25]], "starting_structure": "a measured one from the Crystallography Open Database"}, "defect_in_r²SCAN": {"supercell_vectors_Å": [[-8.178, 0.0, 8.178], [0.0, 8.178, 8.178], [-8.178, 8.178, 0.0]], "the_16_nearest_atoms_from_the_guest_by_charge_Å": {"+1": [["P", -1.13, -0.56, 1.14], ["P", 1.14, -0.56, -1.12], ["Ga", 0.0, 1.89, 0.01], ["Ga", -0.07, -1.76, -2.72], ["Ga", -2.72, -1.77, -0.07], ["Ga", 2.73, -1.76, 0.09], ["Ga", 0.09, -1.76, 2.73], ["P", -1.49, 2.64, -1.49], ["P", 1.5, 2.63, 1.5], ["P", -1.4, -3.18, -1.4], ["P", 1.41, -3.18, 1.41], ["Ga", -2.58, 1.02, 2.59], ["Ga", 2.59, 1.02, -2.59], ["Ga", -2.72, 1.02, -2.72], ["Ga", 2.74, 1.03, 2.75], ["P", -1.36, -0.34, -4.06]], "0": [["P", -0.09, -1.6, 0.23], ["Ga", 1.37, 0.57, -1.19], ["Ga", -1.23, 0.61, 1.38], ["P", 0.03, 1.77, -2.66], ["P", -2.7, 1.79, 0.06], ["Ga", -1.41, -2.62, -1.33], ["P", 2.81, 1.75, 0.16], ["Ga", 1.51, -2.55, 1.57], ["P", 0.12, 1.76, 2.86], ["Ga", -1.32, 3.14, -1.3], ["Ga", 1.46, 3.14, 1.51], ["P", 2.7, -0.97, -2.54], ["P", -2.65, -1.06, -2.58], ["P", -2.58, -0.96, 2.74], ["P", 2.78, -1.05, 2.84], ["Ga", -1.29, 0.32, -3.95]], "-1": [["P", -1.29, -0.15, 0.97], ["Ga", 0.39, 1.61, -0.77], ["P", 1.67, 0.19, -2.11], ["Ga", 0.03, -1.38, 2.38], ["Ga", 2.7, -1.17, -0.51], ["Ga", -2.71, -1.29, -0.44], ["P", 1.44, -2.59, 0.89], ["P", 1.49, 2.89, 0.83], ["P", -1.24, -2.54, -1.85], ["Ga", 0.13, -1.18, -3.21], ["Ga", -2.49, 1.49, 2.13], ["P", -1.27, 2.82, -1.86], ["Ga", 2.77, 1.46, 2.2], ["P", 1.43, 0.09, 3.59], ["Ga", 0.09, -3.93, -0.49], ["P", 4.16, 0.13, 0.84]]}}}, "notes": {"on all the methods": ["Charges from +1 to −3 were calculated, in a supercell of 54 atoms whose images lie 11.6 Å apart. There, at one mean-value k-point, away from Γ, VASP relaxed 68 defect structures with PBEsol, and then, with r²SCAN, the best at each charge that the defect held. A relaxation stops, often at its first step in the second functional, once it is predicted to gain under 4 meV more in the first or 8 meV in the second (16 after its first step), and that gain is counted. One that runs out of steps may have up to 50 meV left. The size correction (after Kumagai and Oba) uses a static permittivity of 11.4. Of the structures in PBEsol, 36 began from random places, at charges of +1, 0 and −1. Where PBEsol left other forms near the best there, the lowest few were relaxed in r²SCAN too. Last, five in PBEsol began from the best structure of a nearby charge. That stage, with its finds carried to nearby charges, lowered the first supercell's own state by 0.13 eV at 0. Since the first supercell's size can decide between close structures, four more of them, at charges of +1 and −1, were relaxed in r²SCAN in a larger one too. No clearly lower state came of that.", "Only its likeliest places and some random ones were calculated, so a lower one may have been missed.", "A guest that takes a host atom's site, and leaves that atom between the others, can count as this defect too, but the search often misses such forms. The values aren't compared with those of the two as separate defects, which may cost less.", "Only the nearest neighbours are listed, so longer bonds may be left out.", "Every value leaves out spin–orbit coupling, which in r²SCAN narrows the host's gap by 0.03 eV (1%).", "The host was relaxed with its symmetry kept. On a coarser k-mesh that both codes took, VASP's gap with the supercell's PAW files differs from our DFT code's in HSE06 by +0.000 eV (+0.0%), and in DD-RSH-CAM by +0.011 eV (+0.5%).", "DD-RSH-CAM's share of exact exchange comes from the electronic permittivity in r²SCAN, and wasn't made self-consistent. Fitted to the screening in the random-phase approximation on r²SCAN's bands, its inverse range is 1.25 Å⁻¹.", "The search can still miss a lower structure. In 91 settled defects of a random sample, twelve further random starting structures at each charge that they held lowered the least energy at some Fermi level by over 0.1 eV in 11, in r²SCAN's first supercell. The median of those falls was 0.4 eV (17% of the gap), and the largest 1.9 eV. Counting unstable charges too, 27 of 424 states fell by over 0.1 eV. This record's values include no such further random structures.", "At a charge of 0, the stage with random starts replaced the search's earlier state, for a gain of under 0.5 eV. That earlier state didn't go on to any larger supercell or hybrid, where it could be the lower. ", "To scale any error here, 0.1 eV is 4.4% of this crystal's gap in HSE06. The tests and other runs of ours that the methods' notes cite mostly used earlier builds of the programs."], "on r²SCAN": ["Aligned by the mean electrostatic potential, HSE06's valence-band top lies 0.25 eV below r²SCAN's, and its conduction-band bottom 0.16 eV above r²SCAN's, whose gap is 1.85 eV with the supercell's settings. Unless it is said below, a deep level stays put while those edges move, so its depth changes by that edge's shift.", "With r²SCAN, VASP also relaxed the states that are stable or nearly so in a larger supercell, of 128 atoms whose images lie 15.4 Å apart, and corrected them likewise. That changed their energies by +0.12 eV at +1, −0.02 eV at 0 and +0.11 eV at −1. The results include those changes, while the structures and the relaxation that follows a capture are the first cell's. Any other charge takes the change of the nearest one that was repeated. Counting from the valence-band top, the first cell alone gave (+1/0) at 0.46 eV; (0/−1) at 1.28 eV. A still larger cell might move (+1/0) and (0/−1) by up to as much again, either way.", "At a charge of −1, it has 1 P at 1.63 Å and 1 Ga at 1.82 Å. At a charge of 0, with one unpaired electron and 53% of the atoms' spin on one P, it has 1 P at 1.62 Å and 2 Ga at 1.90 to 1.95 Å. At a charge of +1, it has 2 P at 1.70 Å and 1 Ga at 1.89 Å, and one Ga atom has moved 0.9 Å away from it.", "From its element at 0 K, whatever else that would form, it costs 1.03 eV less.", "Of that relaxation, 0.04 eV is the correction for the cell's size, mostly for the ions' polarisation beyond it. The motion and its forces are only those within the cell. By the forces that set off that motion, the phonons' mean energy is 28 meV. That makes the band 0.24 eV wide at half its height in the cold, and 0.34 eV at 300 K. The two states' parabolas cross 0.77 eV up, which is the classical barrier to capture without light. Any error in HSE06's gap passes into these energies. The two charges' structures weren't found in matching places and orientations, and copies that are alike in the crystal can differ in energy in this supercell at its one k-point. So the final state was relaxed again from its copy nearest the initial structure, and ended 0.12 eV higher. The forces lead towards that copy, so the relaxation and distance above are to it. Stiff modes rule the phonons' mean energy, and far softer ones the atoms' motion, so that Huang–Rhys factor can't be trusted. In our tests of an earlier version of this method in GaN, emission peaks were 0.15 to 0.9 eV too low, or 4 to 26% of its gap.", "With the Fermi level at the valence-band top, the formation energy is 8.72 eV at a charge of −2 and 10.54 eV at −3. By these runs those charges are never stable, and in a larger cell the defect may not keep them.", "N₂ is taken as no richer than at 1000 K and 1 bar, and all else is at 0 K.", "The chemical potentials rest on energies at 0 K in r²SCAN, by our DFT code, of the elements, the host and any competing phases, each relaxed within its symmetry and searched for lower magnetic states in small cells. Those phases were picked from lists of known and predicted crystals by earlier calculations and learned potentials' estimates, so one may have been missed. Unmeasured cells that seem to be only the host with a little of the guest weren't counted."], "on HSE06": ["Our DFT code then relaxed the perfect cell and five of the defect's structures in HSE06, on the same lattice. The perfect cell's atoms hardly moved. The valence-band top is the perfect cell's highest level, moved by HSE06's step from its k-point to the true top, and the gap of 2.3 eV is HSE06's by our DFT code.", "At each structure's end our DFT code searched for a lower electronic state, with the net spin free. The atoms were held in that search, so it can miss a state that is lower only once they have moved. For the states that count it found none more than 0.03 eV lower.", "With r²SCAN, VASP also relaxed the states that are stable or nearly so in a larger supercell, of 128 atoms whose images lie 15.4 Å apart, and corrected them likewise. That changed their energies by +0.12 eV at +1, −0.02 eV at 0 and +0.11 eV at −1. HSE06 wasn't run in that cell, and its energies at those charges are given the same changes. A still larger cell might move a level by up to as much again, either way. Any other charge takes the change of the nearest one that was repeated.", "At a charge of −1, it has 1 P at 1.62 Å and 1 Ga at 1.81 Å. At a charge of 0, with one unpaired electron and 53% of the atoms' spin on one P, it has 1 P at 1.62 Å and 2 Ga at 1.90 to 1.94 Å. At a charge of +1, it has 2 P at 1.70 Å and 1 Ga at 1.88 Å, and one Ga atom has moved 0.8 Å away from it.", "The defect's own relaxation in HSE06 gained 0.01 eV at +1, 0.02 eV at 0, 0.02 eV at −1, 0.03 eV at −2 and 0.01 eV at −3.", "Of that relaxation, 0.04 eV is the correction for the cell's size, mostly for the ions' polarisation beyond it. The motion and its forces are only those within the cell. By the forces that set off that motion, the phonons' mean energy is 29 meV. That makes the band 0.25 eV wide at half its height in the cold, and 0.35 eV at 300 K. The two states' parabolas cross 0.69 eV up, which is the classical barrier to capture without light. Any error in HSE06's gap passes into these energies. The two charges' structures weren't found in matching places and orientations, and copies that are alike in the crystal can differ in energy in this supercell at its one k-point. So the final state was relaxed again from its copy nearest the initial structure, and ended 0.11 eV higher. The forces lead towards that copy, so the relaxation and distance above are to it. Stiff modes rule the phonons' mean energy, and far softer ones the atoms' motion, so that Huang–Rhys factor can't be trusted. This hybrid's light, as it's calculated here, wasn't checked against measurement.", "The search can miss holes that are trapped on separate anions, and the hybrid was given a further start for them only where its notes say so, on one choice of atoms. So a state with several holes may lie lower than any here, by some tenths of an eV or more, which would move or add levels on the valence band's side."], "on DD-RSH-CAM": ["Our DFT code then relaxed the perfect cell and five of the defect's structures in DD-RSH-CAM, on the same lattice. The perfect cell's atoms hardly moved. The valence-band top is the perfect cell's highest level, moved by DD-RSH-CAM's step from its k-point to the true top, and the gap of 2.3 eV is DD-RSH-CAM's by our DFT code. DD-RSH-CAM's share of exact exchange falls from 100% at short range to 11% at long range, which is the inverse of the crystal's electronic permittivity, and is half way between at 0.4 Å.", "At each structure's end our DFT code searched for a lower electronic state, with the net spin free. The atoms were held in that search, so it can miss a state that is lower only once they have moved. For the states that count it found none more than 0.03 eV lower.", "With r²SCAN, VASP also relaxed the states that are stable or nearly so in a larger supercell, of 128 atoms whose images lie 15.4 Å apart, and corrected them likewise. That changed their energies by +0.12 eV at +1, −0.02 eV at 0 and +0.11 eV at −1. DD-RSH-CAM wasn't run in that cell, and its energies at those charges are given the same changes. A still larger cell might move a level by up to as much again, either way. Any other charge takes the change of the nearest one that was repeated.", "As the Fermi level rises through the gap, the defect's charge goes from +1 to 0, then −1. (+1/0) lies 0.51 eV above the valence-band top and 1.80 eV below the conduction-band bottom. (0/−1) lies 1.54 eV above the valence-band top and 0.77 eV below the conduction-band bottom.", "That puts (+1/0) 1.93 eV and (0/−1) 0.85 eV below HSE06's conduction-band bottom.", "At a charge of −1, it has 1 P at 1.62 Å and 1 Ga at 1.81 Å. At a charge of 0, with one unpaired electron and 53% of the atoms' spin on one P, it has 1 P at 1.61 Å and 2 Ga at 1.90 to 1.93 Å. At a charge of +1, it has 2 P at 1.69 Å and 1 Ga at 1.87 Å, and one Ga atom has moved 0.9 Å away from it.", "The defect's own relaxation in DD-RSH-CAM gained 0.02 eV at +1, 0.03 eV at 0, 0.02 eV at −1, 0.04 eV at −2 and 0.02 eV at −3.", "At a charge of −1 the defect can capture a hole from the valence-band top, which frees 1.54 eV. The atoms then move, by 9.4 amu^½ Å in mass-weighted distance, and give 0.34 eV to phonons, so the emission peaks at 1.20 eV. Of that relaxation, 0.05 eV is the correction for the cell's size, mostly for the ions' polarisation beyond it. The motion and its forces are only those within the cell. By the forces that set off that motion, the phonons' mean energy is 31 meV. That makes the band 0.24 eV wide at half its height in the cold, and 0.33 eV at 300 K. The two states' parabolas cross 1.1 eV up, which is the classical barrier to capture without light. Any error in DD-RSH-CAM's gap passes into these energies. The two charges' structures weren't found in matching places and orientations, and copies that are alike in the crystal can differ in energy in this supercell at its one k-point. So the final state was relaxed again from its copy nearest the initial structure, and ended 0.11 eV higher. The forces lead towards that copy, so the relaxation and distance above are to it. Stiff modes rule the phonons' mean energy, and far softer ones the atoms' motion, so that Huang–Rhys factor can't be trusted. This hybrid's light, as it's calculated here, wasn't checked against measurement.", "The search can miss holes that are trapped on separate anions, and the hybrid was given a further start for them only where its notes say so, on one choice of atoms. So a state with several holes may lie lower than any here, by some tenths of an eV or more, which would move or add levels on the valence band's side."]}, "run_times": ["HSE06 single point, with a search for lower states, in our DFT code (54 atoms): 12 s on one H100.", "HSE06 relaxation, with a search for lower states, in our DFT code (54 atoms): 13 s on one H100.", "HSE06 band edges of the host in our DFT code (2 atoms): 9 s on 16 vCPUs (AMD EPYC).", "HSE06 relaxation, with a search for lower states, in our DFT code, 6 runs (55 atoms): 354 to 1,010 s each on 8 vCPUs (AMD EPYC, Intel Xeon).", "DD-RSH-CAM single point, with a search for lower states, in our DFT code (54 atoms): 18 s on one H200.", "DD-RSH-CAM relaxation, with a search for lower states, in our DFT code (54 atoms): 19 s on one H100.", "DD-RSH-CAM band edges of the host in our DFT code (2 atoms): 13 s on 16 vCPUs (AMD EPYC).", "DD-RSH-CAM relaxation, with a search for lower states, in our DFT code, 6 runs (55 atoms): 438 to 2,326 s each on 8 vCPUs (AMD EPYC, Intel Xeon).", "HSE06 single point, with a search for lower states, in our DFT code (55 atoms): 514 s on 8 vCPUs (AMD EPYC).", "DD-RSH-CAM single point, with a search for lower states, in our DFT code (55 atoms): 740 s on 8 vCPUs (AMD EPYC).", "HSE06 single point of a reference in our DFT code (2 atoms): 8 s on 8 vCPUs (AMD EPYC).", "r²SCAN single point, with a search for lower states, in our DFT code, 4 runs (54 to 55 atoms): 47 to 77 s each on 8 vCPUs (AMD EPYC, Intel Xeon).", "r²SCAN single point of a reference in our DFT code (2 atoms): 3 s on 8 vCPUs (AMD EPYC).", "G₀W₀ of the host in our DFT code (2 atoms): 5 s on 16 vCPUs (AMD EPYC).", "G₀W₀ of a doped supercell in our DFT code, 2 runs (55 atoms): 105 to 106 s each on 16 vCPUs (Intel Xeon)."]}